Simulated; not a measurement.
{"step": "AlI2* → AlI* + I*", "face": "CoAl(110)", "about": "Part of a network of reactions for the thermal atomic layer deposition of CoAl on itself. The slab was cut from the crystal at rev-vdW-DF2's lattice (a = 2.839 Å), and is 6.2 Å thick, with its lowest 50% of atoms held and Al and Co outermost. It's the face that NiAl and RhAl have lowest in rev-vdW-DF2, and its surface energy is 5% above that of CoAl's own lowest, (210), at the middle of the film's range of chemical potentials. In rev-vdW-DF2's tests of this slab with Cl, CO and an adatom, a finer k-mesh than the energies' moved an energy of adsorption by up to 0.02 eV (0.8%), a wider cell (where the site was the same) by 0.006 eV (0.3%), and more held layers by 0.04 eV (1.9%), where the percentages are of those energies' mean size. The clean slab has no moment in rev-vdW-DF2, but r²SCAN+rVV10 has a magnetic state that is 41 meV an atom lower, which isn't used.", "method": "Plane-wave PAW DFT in our DFT code. rev-vdW-DF2 made the structures and vibrations, from starts that learned potentials proposed, and r²SCAN+rVV10, optB88-vdW and RPBE are single points on those structures. optB88-vdW is close kin to rev-vdW-DF2, so their agreement shows little, and RPBE has no dispersion, so it binds large fragments too weakly. A star marks what is adsorbed. Each fragment is alone in its cell on a clean face, where a film that grows is crowded and rough. Energies are electronic, with no zero-point energy unless they say so. The slab is Al32Co32, with its lowest 32 atoms held, in a cell of 0.91 nm² by 22.5 Å, with a dipole correction. Its k-mesh is 2×2 shifted for structures and 3×3 shifted for energies, which are extrapolated from a Gaussian smearing of 0.2 eV. Each energy had a search for lower electronic states. rev-vdW-DF2's also tested for a magnet, and the other methods have spin only where it found one. Wavenumbers are with the slab held still, so by the reduced mass the stretch of a bond to one of its atoms is too low, by up to about half where that atom is much the lighter. Reactants and products are each at their lowest found, and apart, from runs that aren't among those timed here. Atoms count as bonded within 1.22 times the sum of their covalent radii plus 0.1 Å, and hollows of different stacking aren't told apart.", "search": "The learned potential PET-MAD began 18 scans and 40 guesses with the bonds half made, and refined the lowest, which it also tried at 24 other places. Another learned potential climbed from 32 copies of the lowest tops. DFT tried 2 of the lowest paths, and a lower one may exist. Moves between sites and conformers are taken to be faster than the step. One calculator jumped between all these structures, which is the likely cause of any warning on its trajectory's energy.", "known_errors": ["Against 15 barriers of small molecules on Ru, Rh, Ir and NiAl, derived from measurements (three are those of functionals that match molecular beams, one of them RPBE), the mean absolute error was 0.41 eV (46% of the mean size) in rev-vdW-DF2, 0.50 (55%) in r²SCAN+rVV10, 0.35 (39%) in optB88-vdW and 0.16 (18%) in RPBE. On average rev-vdW-DF2 put the 7 from the gas 0.56 eV (77%) too low, the 5 splittings on the surface 0.29 eV (31%) too low and the 3 recombinations 0.28 eV (22%) too high. In rev-vdW-DF2, 29 differences between them of over 0.2 eV (0.87 on average) were 58% off, and 86% had the right sign. So rev-vdW-DF2 missed our pass mark (0.2 eV and 25%, with differences under 50% off and 85% right in sign). RPBE met it. Trends between faces are barely tested. No measured case had a halogen, a precursor or a large ligand, or was on Mo or a silicide.", "In all 26 whole reactions that were checked against tabulated enthalpies (of metal halides, carbonyls and RuO₄), all four methods put the way from the gaseous precursor to the film too far uphill, by a mean 1.6 to 1.9 eV a molecule (47% to 57% of the mean size). Their spread doesn't show this error, and how it's shared among the steps is unknown.", "A random 162 steps were searched again on PET-MAD alone, about three times as hard and from another seed. In rev-vdW-DF2 its top was over 0.1 eV lower (about 14% of a typical barrier) in 24, and that much higher in 11. Only 10 of the lower ones were converged saddles that lead to the products, and those were at most 0.5 eV lower.", "As a test of the program alone, VASP made r²SCAN+rVV10 single points on the same structures for 1099 steps of smaller fragments without spin. Its barriers differed from our DFT code's by a mean 0.004 eV (0.6% of their mean size), and by at most 0.03."], "outcome": "The top is a saddle that was converged on DFT's forces, with a negative curvature along its mode. DFT relaxations from its two sides gave the structures before and after it. Those could stop at 0.05 eV/Å, so either may be a shelf and no true minimum. The Al–I distance is already 3.40 Å in the minimum before this saddle, as such a bond is stretched in the reactant too.", "top_above_the_reactants_eV": {"rev-vdW-DF2": 0.19, "r²SCAN+rVV10": 0.2, "optB88-vdW": 0.17, "RPBE": 0.16, "range": "0.04 eV, 22% of their mean size (0.03 eV without RPBE)"}, "reaction_energy_eV": {"rev-vdW-DF2": -0.16, "r²SCAN+rVV10": -0.18, "optB88-vdW": -0.17, "RPBE": -0.21, "range": "0.05 eV, 28% of their mean size (0.02 eV without RPBE)", "signs": "agree"}, "rates": {"about": "By transition-state theory, at kT/h over the highest in free energy of the top and the two sides, with no tunnelling, diffusion or count of equivalent paths. Where two fragments meet, a constant is per site, and is to be multiplied by both coverages. The adsorbate's atoms vibrate harmonically on a rigid slab, with imaginary modes and those under 50 cm⁻¹ raised to that, which understates the entropy of what is loosely bound.", "°C": [200, 300, 400], "forward": {"rev-vdW-DF2_zero_point_change_to_the_top_eV": -0.01, "rev-vdW-DF2_prefactor_over_the_top_at_300_°C_per_s": "5.5e+12", "log10_rate_constant_per_s": {"rev-vdW-DF2": [10.9, 11.2, 11.4], "r²SCAN+rVV10": [10.7, 11.1, 11.3], "optB88-vdW": [11.1, 11.4, 11.6], "RPBE": [11.2, 11.5, 11.7], "range": [0.5, 0.4, 0.4], "range_without_RPBE": [0.4, 0.3, 0.3]}}, "backward": {"rev-vdW-DF2_zero_point_change_to_the_top_eV": -0.01, "rev-vdW-DF2_prefactor_over_the_top_at_300_°C_per_s": "4.9e+12", "log10_rate_constant_per_s": {"rev-vdW-DF2": [9.1, 9.7, 10.2], "r²SCAN+rVV10": [8.7, 9.4, 9.9], "optB88-vdW": [9.2, 9.8, 10.3], "RPBE": [8.9, 9.6, 10.0], "range": [0.5, 0.4, 0.4], "range_without_RPBE": [0.5, 0.4, 0.4]}}}, "in_rev-vdW-DF2": {"apart": {"AlI2*": "Al to 2 Al and 2 Co; I to 2 Al and 2 Co", "AlI*": "Al to 2 Al and 2 Co", "I*": "I to 2 Al and 2 Co"}, "along_the_path": {"before": {"eV_against_the_top_on_the_structures_mesh": -0.19, "parting_Al1–I3_Å": 3.4, "bonded": "Al to 2 Al and 2 Co; I to 2 Al and 2 Co"}, "top": {"eV_against_the_top_on_the_structures_mesh": 0.0, "parting_Al1–I3_Å": 4.29, "bonded": "Al to 4 Al and 1 Co; I to 2 Al and 2 Co"}, "after": {"eV_against_the_top_on_the_structures_mesh": -0.4, "parting_Al1–I3_Å": 5.69, "bonded": "Al to 2 Al and 2 Co; I to 2 Al and 2 Co"}}, "at_the_top": {"bonds_to_the_slab_Å": {"Al1–Co(s)": [2.15], "Al1–Al(s)": [3.16, 3.16, 3.17, 3.17], "I3–Co(s)": [2.6, 2.64], "I3–Al(s)": [3.02, 3.03]}, "own_bonds_Å": {"Al1–I2": 2.48}, "bader_charge_e": 0.4, "bader_charges_e": {"Al1": 1.46, "I2": -0.69, "I3": -0.37}, "work_function_eV": {"clean": 5.0, "with_it": 4.74}, "d_band_centre_of_the_bonded_atoms_when_clean_eV": -0.72, "largest_move_of_a_slab_atom_Å": 0.11, "wavenumbers_cm-1": "32i 13 35 40 70 107 113 118 478", "structure_Å": "Al1 0.00 0.00 1.95; I2 -0.12 -0.17 4.42; I3 -2.48 -3.50 2.12; Al(s) 0.84 -2.32 -0.03; Al(s) -0.85 2.34 -0.02; Al(s) 2.48 -0.02 -0.02; Al(s) -2.46 0.02 -0.03; Co(s) 0.02 0.03 -0.20; Al(s) -4.16 -2.25 -0.06; Al(s) -0.74 -4.68 -0.06; Co(s) -1.66 -2.35 -0.11; Co(s) -3.24 -4.58 -0.12"}}, "doubts": ["Some of these results are doubtful; see the notes after them."], "notes_on_the_results": {"doubts": ["AlI2* is 0.52 eV higher in rev-vdW-DF2 in the lowest pose found with no bond past the usual limit."]}, "run_times": ["a search for a fragment's poses with the learned potential PET-MAD (67 atoms): 388 s on 16 vCPUs (AMD EPYC).", "a search for a step's saddles with the learned potential PET-MAD (67 atoms): 1,025 s on 16 vCPUs (AMD EPYC).", "rev-vdW-DF2 search for a saddle and its ends in our DFT code, with the learned potential PET-MAD choosing the steps, 4 runs (67 atoms): 108 to 423 s each on 16 vCPUs (AMD EPYC).", "rev-vdW-DF2 relaxation of a slab in our DFT code (64 atoms): 17 s on 16 vCPUs (AMD EPYC).", "rev-vdW-DF2 single point on a slab in our DFT code, with a search for lower electronic states, 3 runs (64 to 67 atoms): 11 to 299 s each on 16 vCPUs (AMD EPYC).", "r²SCAN+rVV10 single point on a slab in our DFT code, with a search for lower electronic states, 2 runs (64 to 67 atoms): 62 to 114 s each on 16 vCPUs (AMD EPYC).", "optB88-vdW single point on a slab in our DFT code, with a search for lower electronic states, 2 runs (64 to 67 atoms): 23 to 37 s each on 16 vCPUs (AMD EPYC).", "RPBE single point on a slab in our DFT code, with a search for lower electronic states, 2 runs (64 to 67 atoms): 15 to 30 s each on 16 vCPUs (AMD EPYC).", "searches for saddles and their ends with a learned potential, and not DFT (67 atoms): 21 s on one shared H100.", "rev-vdW-DF2 force constants of an adsorbate by finite differences in our DFT code (67 atoms): 170 s on 16 vCPUs (AMD EPYC)."]}